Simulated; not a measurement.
{"formula": "V6O11", "space_group": "P-1", "property": "relaxed structure and formation energy", "method": {"name": "r²SCAN+U (U = 1 eV on V)", "program": "dft", "known_error": "On oxides and halides with a U in our tests, it missed measured formation enthalpies by 0.03 eV per atom and volumes by 1% on average. Its competing phases and elements may have used any of our builds. Put on one zero, their energies agreed within 0.13 meV per atom in nine of ten, but about one magnetic run in fifty ended in another state."}, "notes": ["A learned potential took the relaxation's first steps, and DFT finished it. No distortion of lower symmetry was looked for, except any that an order of spins or orbitals brings, so the crystal may be unstable against one.", "The hull is built from a list of measured and predicted phases of these elements, in the same method. Most of those were relaxed by a learned potential and then loosely by DFT, which in a few left the potential's cell as it was.", "The energies of the metals with a U, and of O₂, F₂ and Cl₂, each have a shift that is fitted to measured formation enthalpies.", "A label such as V1 counts that element's sites, in the structure's order.", "The formation energy is relative to V's fitted energy and O₂'s fitted energy.", "In our tests on oxides, the gap in r²SCAN with a U missed measured ones by 0.5 eV on average, and was about as often too wide as too narrow.", "r²SCAN+U can choose the wrong magnetic order, or give one to a crystal that really has none."], "caution": "Some of these results are doubtful; see the notes after them.", "values": {"formation_energy_eV_per_atom": -2.493, "energy_above_hull_meV_per_atom": 0, "band_gap_eV": 0.39, "gap_is_direct": false, "least_direct_gap_eV": 0.47, "density_g_per_cm3": 4.65, "volume_Å3_per_atom": 10.12, "magnetic_order": "ferromagnetic", "kind_of_order_is_decided_in_this_method": true, "net_moment_μB_per_formula_unit": 8.0, "dimensions_of_bonding": 3, "is_polar": false, "nearest_neighbours_Å": {"V–O": 1.71}, "neighbours": {"V1": "6 O (1 at 1.71 and 5 at 1.96 to 2.16 Å) [VO₆ octahedron, uneven bonds, angles 75 to 108°]", "V2, V3 and V6": "6 O at 1.72 to 2.21 Å [VO₆ octahedron, uneven bonds, angles 74 to 108°]", "V4": "6 O at 1.81 to 2.07 Å [VO₆ octahedron, uneven bonds, angles 79 to 100°]", "V5": "6 O at 1.89 to 2.09 Å [VO₆ octahedron, uneven bonds, angles 82 to 100°]", "O1 and O6": "4 V at 1.96 to 2.20 Å", "O2, O3 and O8": "3 V at 1.87 to 2.07 Å", "O4 and O7": "3 V (1 at 1.71 to 1.75 and 2 at 2.02 to 2.09 Å)", "O5": "4 V at 1.98 to 2.13 Å", "O9 and O10": "3 V at 1.81 to 1.99 Å", "O11": "3 V (1 at 1.72, 1 at 1.98 and 1 at 2.21 Å)"}, "shortest_distances_of_other_pairs_Å": {"V–V": 2.82}, "lowest_mixture_of_other_formulas": [{"formula": "V5O9", "space_group": "P1", "share_of_atoms": 0.824, "formation_energy_eV_per_atom": -2.499, "structure_is_from": "the Materials Project"}, {"formula": "VO2", "space_group": "P2_1/c", "share_of_atoms": 0.176, "formation_energy_eV_per_atom": -2.465, "structure_is_from": "our own calculations"}], "energy_above_that_mixture_meV_per_atom": 0}, "measured": ["Measured: formation enthalpy -4096.8 kJ/mol, or -2.4977 eV/atom (298 K).", "Measured: formation enthalpy -4099 kJ/mol (powder, 298.15 K, combustion calorimetry).", "Measured: formation enthalpy -4096.8 kJ/mol (298 K).", "Measured: volume 10.00 Å³/atom (diffraction)."], "structure": {"cell": {"a": 5.477, "b": 6.959, "c": 9.631, "alpha": 89.21, "beta": 80.3, "gamma": 72.09}, "sites": [["V", "2i", 0.1772, 0.2991, 0.0697], ["V", "2i", 0.192, 0.7963, 0.0646], ["V", "2i", 0.241, 0.3538, 0.4125], ["V", "2i", 0.2378, 0.8563, 0.4219], ["V", "2i", 0.2902, 0.9394, 0.7634], ["V", "2i", 0.2996, 0.4245, 0.7482], ["O", "2i", 0.009, 0.5945, 0.1093], ["O", "2i", 0.0617, 0.9168, 0.2453], ["O", "2i", 0.0944, 0.1407, 0.471], ["O", "2i", 0.1246, 0.482, 0.6095], ["O", "2i", 0.184, 0.6994, 0.8568], ["O", "2i", 0.205, 0.0471, 0.9715], ["O", "2i", 0.3369, 0.2385, 0.2101], ["O", "2i", 0.366, 0.5771, 0.3457], ["O", "2i", 0.4053, 0.8041, 0.5721], ["O", "2i", 0.4426, 0.1433, 0.705], ["O", "2i", 0.4812, 0.3209, 0.9349]], "relaxed_in": "r²SCAN+U (U = 1 eV on V)", "before_relaxation": {"source": "a calculated one from the Materials Project", "space_group": "P-1", "cell": {"a": 5.459, "b": 7.004, "c": 9.594, "alpha": 89.96, "beta": 79.54, "gamma": 70.87}, "sites": [["V", "2i", 0.1772, 0.302, 0.0674], ["V", "2i", 0.1798, 0.8019, 0.0637], ["V", "2i", 0.2247, 0.3644, 0.4184], ["V", "2i", 0.2291, 0.8635, 0.415], ["V", "2i", 0.3078, 0.9266, 0.7562], ["V", "2i", 0.3209, 0.4165, 0.755], ["O", "2i", 0.0081, 0.5967, 0.1093], ["O", "2i", 0.0541, 0.9232, 0.2464], ["O", "2i", 0.0991, 0.144, 0.4719], ["O", "2i", 0.1307, 0.4804, 0.6094], ["O", "2i", 0.1866, 0.7006, 0.8551], ["O", "2i", 0.2101, 0.043, 0.968], ["O", "2i", 0.3354, 0.2416, 0.2131], ["O", "2i", 0.3584, 0.5763, 0.3484], ["O", "2i", 0.4103, 0.7994, 0.5741], ["O", "2i", 0.4373, 0.1344, 0.7036], ["O", "2i", 0.4824, 0.3191, 0.9336]]}}, "notes_on_the_results": {"notes": ["Through their 6 O, V1 and V2 each share a face with 1 V, edges with 3 V, and corners with 7 V (V–O–V 124 to 136°). Through their 6 O, V3 and V4 each share edges with 2 V, and corners with 8 V (V–O–V 126 to 136°). Through their 6 O, V5 and V6 each share edges with 3 V, and corners with 8 V (V–O–V 119 to 136°).", "Learned potentials relaxed some other structures of this formula and put them higher, and DFT didn't calculate them, so one may still be lower. The nearest is in space group Cmcm, and is estimated to lie about 45 meV per atom higher.", "The relaxed crystal is itself among the listed phases, one from the Materials Project, and the Materials Project or the COD lists a sample in its space group.", "Occupations of the d shells' natural orbitals, out of 1 for each spin, with U = 1 eV on V: V1, majority 0.95, 0.35, 0.34, 0.33, 0.27 and minority 0.29, 0.25, 0.19, 0.15, 0.09; V2, majority 0.95, 0.37, 0.32, 0.29, 0.24 and minority 0.29, 0.26, 0.19, 0.17, 0.11; V3, majority 0.95, 0.87, 0.31, 0.23, 0.18 and minority 0.24, 0.20, 0.11, 0.08, 0.06; V4, majority 0.96, 0.38, 0.33, 0.30, 0.24 and minority 0.28, 0.27, 0.15, 0.14, 0.09. Other sites are left out.", "The electrons with a U may settle in several states, and this is the lowest that a search found in this cell.", "The band gap is indirect, from a point near k = (0.39, 0.48, −0.12) to the zone-boundary point k = (0.5, 0, 0.5). Both edges of the gap belong to the majority spin. The least direct gap within one spin lies at a point near k = (0.39, 0.52, −0.09). Here k is in the reciprocal axes of the conventional cell."]}, "run_times": {"relaxation_and_ground_state": ["The learned potential PET-OMat, first guess at the structure, which DFT may not use (34 atoms): 10 s on 4 vCPUs (AMD EPYC).", "r²SCAN+U single point, 4 runs (34 atoms, spin-polarised): from 19 s (18 k-points, light settings) to 64 s (30 k-points) on 4 vCPUs, summing to 2.7 min.", "r²SCAN+U single point, 56 runs: from 9 s (34 atoms, 60 k-points, light settings) to 2.1 min (34 atoms, 140 k-points, spin-polarised) on 16 vCPUs, summing to 34 min.", "r²SCAN+U search for the lowest filling of the orbitals, 2 runs (34 atoms, 12 k-points, spin-polarised, light settings): 84 s to 10 min each on 4 vCPUs (Intel Xeon).", "r²SCAN+U relaxation (34 atoms, 140 k-points, spin-polarised, 12 steps): 14 s on one H100 GPU.", "r²SCAN+U relaxation, 6 runs (spin-polarised): from 81 s (34 atoms, 60 k-points, 8 steps) to 3.6 min (68 atoms, 36 k-points, 9 steps) on 16 vCPUs (AMD EPYC), summing to 13 min.", "r²SCAN+U single point with band energies, 3 runs (34 atoms, 144 k-points, spin-polarised): from 54 s (bands at 15 k-points) to 97 s (bands at 240 k-points) on 16 vCPUs (AMD EPYC), summing to 3.8 min.", "Together these used 14 vCPU-hours and 14 s of an H100."]}}